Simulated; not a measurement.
{"formula": "LiY(BH4)4", "space_group": "P-42m", "property": "second-order optical susceptibility", "method": {"name": "r²SCAN perturbation theory to third order, for the electrons at low frequency with the ions held, on the structure from r²SCAN+rVV10", "program": "The DFT code, with our own scripts for the figures over directions", "known_error": "In our tests on 17 crystals with gaps over 1.5 eV in r²SCAN, a main entry was typically 15% from the one measured with infrared light and at worst 3 times it, in NaNO₂, and small entries were far rougher."}, "notes": ["The response has local fields but no excitons, and keeps r²SCAN's own gap, which is about 6.2 eV on its k-mesh, though a mesh can miss the band edges.", "d is half of χ⁽²⁾, in Voigt's notation with x, y and z along a, b and c. Symmetry, and Kleinman's at low frequency, gives the entries that aren't listed, and all change sign in the inverted crystal.", "A powder's d is Kurtz and Perry's root mean square over orientations, which ignores phase matching. The largest d is a size, without its sign.", "Miller's ratio is the powder's d over the cube of the mean linear susceptibility.", "The groups that contain hydrogen are held in one orientation here. In a real crystal such groups often turn or are disordered, which can average their share of the effect away.", "The remaining notes are on the crystal's structure and ground state.", "The gap in r²SCAN+rVV10 is typically 20 to 30% too narrow, by our tests."], "structure": {"cell": {"a": 6.128, "c": 5.538}, "sites": [["Li", "1a", 0, 0, 0], ["Y", "1d", 0.5, 0.5, 0], ["B", "4n", 0.2517, 0.2517, 0.2197], ["H", "4n", 0.131, 0.131, 0.3258], ["H", "4n", 0.2344, 0.2344, 0.9974], ["H", "8o", 0.2131, 0.4442, 0.2664]], "relaxed_in": "r²SCAN+rVV10", "starting_structure": "a calculated one from the Materials Project"}, "values": {"powder_d_pm_per_V": 1.13, "largest_d_with_pump_and_harmonic_polarised_alike_pm_per_V": 1.54, "light_polarised_for_that_d": "at θ = 55° from z and φ = 45° from x", "d_pm_per_V": {"d14": 1.34}, "refractive_indices_for_light_polarised": {"across c": 1.612, "along c": 1.539}, "miller_ratio_pm_per_V": 0.32}, "ground_state": {"method": "r²SCAN+rVV10", "program": "dft", "energy_above_hull_meV_per_atom": 15, "magnetic_order": "none"}, "notes_on_the_results": {"notes": ["The remaining notes are on the crystal's structure and ground state.", "The crystal's relaxation began in space group P-42c with 44 atoms in the primitive cell, and ended within 0.03 Å of the higher symmetry of space group P-42m."]}, "run_times": {"this_property": ["r²SCAN DFPT Raman tensors and χ⁽²⁾ with their ground state (22 atoms, 3×3×3 k-mesh, 4×4×4 k-mesh for the density and further k-points of its own for the field's response): 13 s on 16 vCPUs (AMD EPYC)."]}}